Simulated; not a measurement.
{"material": "amorphous Ga₂Sn₂O₇ on 4H-SiC", "family": "amorphous insulators on GaN and silicon carbide", "design": {"channel": "4H-SiC", "host": "Sn", "guest": "Ga", "share": 0.5, "nitrogen": 0}, "what": "one periodic stack of amorphous Ga₂Sn₂O₇ and 4H-SiC(0001), with two interfaces", "formula": "Ga20Sn20C120H24O82Si120", "method": "Quenched from the melt with the learned potential PET-MAD, and partly relaxed in r²SCAN with the channel's inner planes held. The barriers use this stack's line-up, HSE06 edges for the channel, and dielectric-dependent PBE0 edges for the vibrating glass. The channel is two mirrored halves, whose backs are capped with hydrogen and face each other across a gap.", "check_against_measurements": {"summary": "Barriers for holes were compared with 18 photoemission values from three groups, mostly of simple oxides on GaN. A change of insulator within one group's values was 0.63 eV off, against 1.03 eV for predicting no change, but among the metal oxides alone it was hardly better than predicting no change. Barriers for electrons failed the same check (1.6 eV off, no better than no change), and oxynitrides, the interface's own dipole and the other properties are unchecked.", "properties": {"barrier for holes": {"bar": "missed, with an error in a change of 0.63 eV, where 0.5 was allowed and predicting no change gives 1.03", "least_change_taken_as_resolved": "0.65 eV"}}, "failed": {"barrier for electrons": "an error in a change of 1.63 eV, against a bar of 0.50 and 1.60 for predicting no change"}}, "known_limit": "Against 12 measured cases on GaN and SiC, ten of this method's conduction edges were within about 0.8 eV, as often high as low. MgO's was about 3 eV too low, and that of an oxide of Al and Ti 1.5 eV too high. So a change in the barrier for electrons between insulators was no better than predicting none.", "caveats": ["By our own rule, a cell is partly crystallised if its cations' strongest Bragg peak is over half a perfect crystal's. Glassy ones have 0.15 to 0.4 of it, and some lie between.", "The hybrid's gaps of these glasses can miss those of real films by about 2 eV either way. Silica's is 9.9 eV against a measured 8.9 (Afanas'ev and Stesmans, 2000), and MgO's barriers on GaN are 2.3 eV for holes and 0.1 for electrons, against a measured 1.2 and 2.8 (Supardan and colleagues, 2019)."], "quench_ps": 14.1, "partly_crystallised": false, "strongest_bragg_peak_of_the_cations": 0.205, "barriers_ev": {"electrons": -1.782, "holes": 2.022}, "r2scan_gap_at_one_k_point_ev": 1.364, "largest_force_left_ev_angstrom": 0.062, "structure_from_learned_potential": {"lattice_angstrom": [[9.228, 5.328, 0.0], [-9.228, 5.328, 0.0], [0.0, 0.0, 45.495]], "sites_fractional": [["Si", 0.0023, 0.5027, 0.6014], ["Si", 0.1683, 0.834, 0.6046], ["Si", 0.0012, 0.002, 0.6018], ["Si", 0.1644, 0.3325, 0.6026], ["Si", 0.3384, 0.6704, 0.6043], ["Si", 0.3319, 0.1675, 0.6027], ["Si", 0.4998, 0.4988, 0.6017], ["Si", 0.6663, 0.8325, 0.6037], ["Si", 0.5021, 0.9978, 0.6043], ["Si", 0.6703, 0.3348, 0.6017], ["Si", 0.8317, 0.6659, 0.6029], ["Si", 0.8349, 0.1693, 0.6016], ["C", 0.1708, 0.6701, 0.5895], ["C", 0.3348, 0.001, 0.5901], ["C", 0.1668, 0.1679, 0.588], ["C", 0.3324, 0.4998, 0.5895], ["C", 0.5026, 0.8339, 0.5887], ["C", 0.5004, 0.3321, 0.5886], ["C", 0.6661, 0.6669, 0.5887], ["C", 0.833, 0.9998, 0.5891], ["C", 0.6667, 0.1661, 0.5889], ["C", 0.8349, 0.5025, 0.5878], ["C", 0.0006, 0.8334, 0.5896], ["C", 0.0014, 0.3349, 0.5878], ["Si", 0.1679, 0.668, 0.5477], ["Si", 0.3336, 0.9999, 0.548], ["Si", 0.1667, 0.1669, 0.5469], ["Si", 0.3329, 0.5002, 0.5475], ["Si", 0.5004, 0.8334, 0.5475], ["Si", 0.4999, 0.3327, 0.5471], ["Si", 0.6664, 0.6669, 0.5472], ["Si", 0.8328, 0.9996, 0.5473], ["Si", 0.6662, 0.1662, 0.5473], ["Si", 0.8336, 0.5007, 0.5469], ["Si", 0.0003, 0.8331, 0.5476], ["Si", 0.0004, 0.3336, 0.5468], ["C", 0.1667, 0.5, 0.5333], ["C", 0.3333, 0.8333, 0.5333], ["C", 0.1667, 1.0, 0.5333], ["C", 0.3333, 0.3333, 0.5333], ["C", 0.5, 0.6667, 0.5333], ["C", 0.5, 0.1667, 0.5333], ["C", 0.6667, 0.5, 0.5333], ["C", 0.8333, 0.8333, 0.5333], ["C", 0.6667, 1.0, 0.5333], ["C", 0.8333, 0.3333, 0.5333], ["C", 0.0, 0.6667, 0.5333], ["C", 0.0, 0.1667, 0.5333], ["Si", 0.1667, 0.5, 0.4917], ["Si", 0.3333, 0.8333, 0.4917], ["Si", 0.1667, 1.0, 0.4917], ["Si", 0.3333, 0.3333, 0.4917], ["Si", 0.5, 0.6667, 0.4917], ["Si", 0.5, 0.1667, 0.4917], ["Si", 0.6667, 0.5, 0.4917], ["Si", 0.8333, 0.8333, 0.4917], ["Si", 0.6667, 1.0, 0.4917], ["Si", 0.8333, 0.3333, 0.4917], ["Si", 0.0, 0.6667, 0.4917], ["Si", 0.0, 0.1667, 0.4917], ["C", 0.1667, 0.6667, 0.4778], ["C", 0.3333, 0.0, 0.4778], ["C", 0.1667, 0.1667, 0.4778], ["C", 0.3333, 0.5, 0.4778], ["C", 0.5, 0.8333, 0.4778], ["C", 0.5, 0.3333, 0.4778], ["C", 0.6667, 0.6667, 0.4778], ["C", 0.8333, 0.0, 0.4778], ["C", 0.6667, 0.1667, 0.4778], ["C", 0.8333, 0.5, 0.4778], ["C", 0.0, 0.8333, 0.4778], ["C", 0.0, 0.3333, 0.4778], ["Si", 0.1667, 0.6667, 0.4363], ["Si", 0.3333, 0.0, 0.4363], ["Si", 0.1667, 0.1667, 0.4363], ["Si", 0.3333, 0.5, 0.4363], ["Si", 0.5, 0.8333, 0.4363], ["Si", 0.5, 0.3333, 0.4363], ["Si", 0.6667, 0.6667, 0.4363], ["Si", 0.8333, 0.0, 0.4363], ["Si", 0.6667, 0.1667, 0.4363], ["Si", 0.8333, 0.5, 0.4363], ["Si", 0.0, 0.8333, 0.4363], ["Si", 0.0, 0.3333, 0.4363], ["C", 1.0, 0.5, 0.4226], ["C", 0.1667, 0.8333, 0.4226], ["C", 0.0, 0.0, 0.4226], ["C", 0.1667, 0.3333, 0.4226], ["C", 0.3333, 0.6667, 0.4226], ["C", 0.3333, 0.1667, 0.4226], ["C", 0.5, 0.5, 0.4226], ["C", 0.6667, 0.8333, 0.4226], ["C", 0.5, 1.0, 0.4226], ["C", 0.6667, 0.3333, 0.4226], ["C", 0.8333, 0.6667, 0.4226], ["C", 0.8333, 0.1667, 0.4226], ["Si", 1.0, 0.5, 0.381], ["Si", 0.1667, 0.8333, 0.381], ["Si", 0.0, 0.0, 0.381], ["Si", 0.1667, 0.3333, 0.381], ["Si", 0.3333, 0.6667, 0.381], ["Si", 0.3333, 0.1667, 0.381], ["Si", 0.5, 0.5, 0.381], ["Si", 0.6667, 0.8333, 0.381], ["Si", 0.5, 1.0, 0.381], ["Si", 0.6667, 0.3333, 0.381], ["Si", 0.8333, 0.6667, 0.381], ["Si", 0.8333, 0.1667, 0.381], ["C", 0.1667, 0.6667, 0.3671], ["C", 0.3333, 0.0, 0.3671], ["C", 0.1667, 0.1667, 0.3671], ["C", 0.3333, 0.5, 0.3671], ["C", 0.5, 0.8333, 0.3671], ["C", 0.5, 0.3333, 0.3671], ["C", 0.6667, 0.6667, 0.3671], ["C", 0.8333, 0.0, 0.3671], ["C", 0.6667, 0.1667, 0.3671], ["C", 0.8333, 0.5, 0.3671], ["C", 0.0, 0.8333, 0.3671], ["C", 0.0, 0.3333, 0.3671], ["H", 0.1667, 0.6667, 0.3436], ["H", 0.3333, 0.0, 0.3436], ["H", 0.1667, 0.1667, 0.3436], ["H", 0.3333, 0.5, 0.3436], ["H", 0.5, 0.8333, 0.3436], ["H", 0.5, 0.3333, 0.3436], ["H", 0.6667, 0.6667, 0.3436], ["H", 0.8333, 0.0, 0.3436], ["H", 0.6667, 0.1667, 0.3436], ["H", 0.8333, 0.5, 0.3436], ["H", 0.0, 0.8333, 0.3436], ["H", 0.0, 0.3333, 0.3436], ["Si", 0.0016, 0.5069, 0.9995], ["Si", 0.1662, 0.8383, 0.0012], ["Si", 0.0012, 0.0127, 0.9992], ["Si", 0.1732, 0.341, 0.9989], ["Si", 0.3346, 0.672, 0.0001], ["Si", 0.3314, 0.1718, 1.0], ["Si", 0.5042, 0.5087, 0.9988], ["Si", 0.6704, 0.8418, 1.0], ["Si", 0.5005, 0.0079, 0.9993], ["Si", 0.6669, 0.3371, 0.9981], ["Si", 0.8333, 0.6724, 0.0006], ["Si", 0.8327, 0.1743, 0.0], ["C", 0.1672, 0.6721, 0.0142], ["C", 0.3332, 0.0046, 0.0137], ["C", 0.1675, 0.1726, 0.0142], ["C", 0.3372, 0.5066, 0.0137], ["C", 0.5027, 0.8408, 0.013], ["C", 0.5008, 0.3384, 0.0126], ["C", 0.6691, 0.6742, 0.0139], ["C", 0.8342, 0.0075, 0.0139], ["C", 0.6662, 0.1723, 0.0138], ["C", 0.8328, 0.5044, 0.0133], ["C", 0.9997, 0.841, 0.0132], ["C", 0.003, 0.3398, 0.0126], ["Si", 0.1666, 0.6672, 0.0554], ["Si", 0.3335, 0.0007, 0.0553], ["Si", 0.1667, 0.1677, 0.0552], ["Si", 0.334, 0.5008, 0.0549], ["Si", 0.5007, 0.8349, 0.0549], ["Si", 0.5002, 0.3343, 0.0545], ["Si", 0.6668, 0.6678, 0.0553], ["Si", 0.8335, 0.0013, 0.0552], ["Si", 0.6664, 0.1677, 0.0551], ["Si", 0.8329, 0.5003, 0.0549], ["Si", 0.9998, 0.8348, 0.0551], ["Si", 0.0008, 0.3345, 0.0546], ["C", 0.1667, 0.5, 0.0691], ["C", 0.3333, 0.8333, 0.0691], ["C", 0.1667, 1.0, 0.0691], ["C", 0.3333, 0.3333, 0.0691], ["C", 0.5, 0.6667, 0.0691], ["C", 0.5, 0.1667, 0.0691], ["C", 0.6667, 0.5, 0.0691], ["C", 0.8333, 0.8333, 0.0691], ["C", 0.6667, 1.0, 0.0691], ["C", 0.8333, 0.3333, 0.0691], ["C", 0.0, 0.6667, 0.0691], ["C", 0.0, 0.1667, 0.0691], ["Si", 0.1667, 0.5, 0.1107], ["Si", 0.3333, 0.8333, 0.1107], ["Si", 0.1667, 1.0, 0.1107], ["Si", 0.3333, 0.3333, 0.1107], ["Si", 0.5, 0.6667, 0.1107], ["Si", 0.5, 0.1667, 0.1107], ["Si", 0.6667, 0.5, 0.1107], ["Si", 0.8333, 0.8333, 0.1107], ["Si", 0.6667, 1.0, 0.1107], ["Si", 0.8333, 0.3333, 0.1107], ["Si", 0.0, 0.6667, 0.1107], ["Si", 0.0, 0.1667, 0.1107], ["C", 0.1667, 0.6667, 0.1245], ["C", 0.3333, 0.0, 0.1245], ["C", 0.1667, 0.1667, 0.1245], ["C", 0.3333, 0.5, 0.1245], ["C", 0.5, 0.8333, 0.1245], ["C", 0.5, 0.3333, 0.1245], ["C", 0.6667, 0.6667, 0.1245], ["C", 0.8333, 0.0, 0.1245], ["C", 0.6667, 0.1667, 0.1245], ["C", 0.8333, 0.5, 0.1245], ["C", 0.0, 0.8333, 0.1245], ["C", 0.0, 0.3333, 0.1245], ["Si", 0.1667, 0.6667, 0.166], ["Si", 0.3333, 0.0, 0.166], ["Si", 0.1667, 0.1667, 0.166], ["Si", 0.3333, 0.5, 0.166], ["Si", 0.5, 0.8333, 0.166], ["Si", 0.5, 0.3333, 0.166], ["Si", 0.6667, 0.6667, 0.166], ["Si", 0.8333, 0.0, 0.166], ["Si", 0.6667, 0.1667, 0.166], ["Si", 0.8333, 0.5, 0.166], ["Si", 0.0, 0.8333, 0.166], ["Si", 0.0, 0.3333, 0.166], ["C", 1.0, 0.5, 0.1797], ["C", 0.1667, 0.8333, 0.1797], ["C", 0.0, 0.0, 0.1797], ["C", 0.1667, 0.3333, 0.1797], ["C", 0.3333, 0.6667, 0.1797], ["C", 0.3333, 0.1667, 0.1797], ["C", 0.5, 0.5, 0.1797], ["C", 0.6667, 0.8333, 0.1797], ["C", 0.5, 1.0, 0.1797], ["C", 0.6667, 0.3333, 0.1797], ["C", 0.8333, 0.6667, 0.1797], ["C", 0.8333, 0.1667, 0.1797], ["Si", 1.0, 0.5, 0.2214], ["Si", 0.1667, 0.8333, 0.2214], ["Si", 0.0, 0.0, 0.2214], ["Si", 0.1667, 0.3333, 0.2214], ["Si", 0.3333, 0.6667, 0.2214], ["Si", 0.3333, 0.1667, 0.2214], ["Si", 0.5, 0.5, 0.2214], ["Si", 0.6667, 0.8333, 0.2214], ["Si", 0.5, 1.0, 0.2214], ["Si", 0.6667, 0.3333, 0.2214], ["Si", 0.8333, 0.6667, 0.2214], ["Si", 0.8333, 0.1667, 0.2214], ["C", 0.1667, 0.6667, 0.2352], ["C", 0.3333, 0.0, 0.2352], ["C", 0.1667, 0.1667, 0.2352], ["C", 0.3333, 0.5, 0.2352], ["C", 0.5, 0.8333, 0.2352], ["C", 0.5, 0.3333, 0.2352], ["C", 0.6667, 0.6667, 0.2352], ["C", 0.8333, 0.0, 0.2352], ["C", 0.6667, 0.1667, 0.2352], ["C", 0.8333, 0.5, 0.2352], ["C", 0.0, 0.8333, 0.2352], ["C", 0.0, 0.3333, 0.2352], ["H", 0.1667, 0.6667, 0.2588], ["H", 0.3333, 0.0, 0.2588], ["H", 0.1667, 0.1667, 0.2588], ["H", 0.3333, 0.5, 0.2588], ["H", 0.5, 0.8333, 0.2588], ["H", 0.5, 0.3333, 0.2588], ["H", 0.6667, 0.6667, 0.2588], ["H", 0.8333, 0.0, 0.2588], ["H", 0.6667, 0.1667, 0.2588], ["H", 0.8333, 0.5, 0.2588], ["H", 0.0, 0.8333, 0.2588], ["H", 0.0, 0.3333, 0.2588], ["O", 0.4878, 0.6531, 0.9145], ["O", 0.5925, 0.8088, 0.7059], ["O", 0.3568, 0.4441, 0.8057], ["Sn", 0.3451, 0.5952, 0.8329], ["Ga", 0.0254, 0.5776, 0.8151], ["Sn", 0.8448, 0.0389, 0.9352], ["O", 0.9609, 0.1564, 0.739], ["O", 0.5118, 0.7562, 0.8106], ["Sn", 0.5626, 0.9264, 0.7881], ["O", 0.0071, 0.5076, 0.6368], ["O", 0.7658, 0.3552, 0.7432], ["O", 0.3175, 0.3123, 0.9042], ["Ga", 0.0358, 0.2042, 0.8368], ["Ga", 0.1054, 0.1233, 0.7259], ["O", 0.0155, 0.742, 0.8053], ["O", 0.3351, 0.6792, 0.9653], ["O", 0.314, 0.1716, 0.639], ["Sn", 0.0116, 0.3604, 0.8873], ["O", 0.6194, 0.1051, 0.8094], ["O", 0.3141, 0.159, 0.9639], ["O", 0.0013, 0.5628, 0.8572], ["O", 0.6763, 0.383, 0.8503], ["O", 0.4988, 0.4851, 0.6377], ["O", 0.8392, 0.6787, 0.9634], ["Ga", 0.6551, 0.4842, 0.6619], ["O", 0.6841, 0.6388, 0.6871], ["O", 0.1586, 0.5539, 0.9058], ["Ga", 0.8607, 0.7667, 0.8194], ["Ga", 0.6063, 0.3354, 0.7172], ["Ga", 0.2945, 0.6951, 0.7384], ["O", 0.6868, 0.348, 0.6374], ["O", 0.0055, 0.0111, 0.6381], ["O", 0.9171, 0.2487, 0.6907], ["Sn", 0.1735, 0.7326, 0.8805], ["O", 0.1933, 0.3454, 0.9638], ["O", 0.8173, 0.1709, 0.9642], ["Ga", 0.7479, 0.2659, 0.8288], ["Sn", 0.8705, 0.37, 0.6654], ["Ga", 0.8228, 0.8054, 0.6687], ["O", 0.4358, 0.8876, 0.7525], ["O", 0.1601, 0.9086, 0.8693], ["O", 0.0013, 0.0391, 0.9633], ["Sn", 0.7367, 0.4838, 0.7734], ["Sn", 0.1379, 0.7653, 0.6888], ["Ga", 0.3314, 0.67, 0.9266], ["O", 0.8311, 0.3752, 0.9034], ["O", 0.1513, 0.1663, 0.6862], ["O", 0.5413, 0.3179, 0.7915], ["O", 0.9823, 0.6934, 0.9069], ["O", 0.8358, 0.8643, 0.9135], ["O", 0.4688, 0.1643, 0.7359], ["O", 0.3546, 0.6794, 0.6397], ["O", 0.1814, 0.5587, 0.8038], ["Sn", 0.5199, 0.4195, 0.8273], ["Sn", 0.5046, 0.8354, 0.6669], ["O", 0.3913, 0.5967, 0.7509], ["O", 0.6687, 0.83, 0.6403], ["Sn", 0.2687, 0.1349, 0.8769], ["O", 0.0512, 0.2265, 0.796], ["O", 0.0281, 0.9633, 0.7516], ["O", 0.6986, 0.5935, 0.8059], ["O", 0.7521, 0.4246, 0.6893], ["Sn", 0.363, 0.1726, 0.7712], ["Sn", 0.6658, 0.2087, 0.9299], ["O", 0.0183, 0.212, 0.9153], ["Ga", 0.9982, 0.669, 0.946], ["Sn", 0.7635, 0.0414, 0.7173], ["Sn", 0.8127, 0.5347, 0.8796], ["Ga", 0.1694, 0.0114, 0.6622], ["O", 0.0073, 0.8497, 0.6832], ["O", 0.852, 0.4222, 0.8025], ["O", 0.4701, 0.1499, 0.9102], ["O", 0.4905, 0.3456, 0.6861], ["O", 0.8851, 0.9417, 0.8104], ["O", 0.4937, 0.0232, 0.9632], ["Sn", 0.6746, 0.684, 0.9372], ["Sn", 0.5251, 0.5976, 0.7174], ["O", 0.6008, 0.053, 0.6979], ["O", 0.8483, 0.184, 0.6375], ["O", 0.4879, 0.5451, 0.8562], ["O", 0.3378, 0.7788, 0.697], ["O", 0.8149, 0.6593, 0.6389], ["O", 0.1197, 0.5031, 0.7468], ["Ga", 0.0836, 0.8297, 0.766], ["O", 0.1571, 0.838, 0.9642], ["O", 0.023, 0.5522, 0.6941], ["O", 0.6892, 0.8499, 0.9633], ["O", 0.0572, 0.0805, 0.8639], ["O", 0.2815, 0.9877, 0.6919], ["O", 0.9166, 0.6361, 0.7533], ["O", 0.5945, 0.481, 0.7409], ["O", 0.0028, 0.5212, 0.9639], ["Ga", 0.9545, 0.5028, 0.7325], ["O", 0.7301, 0.9708, 0.7611], ["O", 0.1705, 0.8465, 0.6407], ["O", 0.5273, 0.5274, 0.9636], ["O", 0.1628, 0.3862, 0.8559], ["O", 0.5085, 0.9884, 0.6397], ["Ga", 0.9768, 0.8917, 0.8835], ["O", 0.6711, 0.3361, 0.9623], ["Sn", 0.3221, 0.0024, 0.9378], ["Ga", 0.9752, 0.1507, 0.6631], ["Ga", 0.4223, 0.988, 0.7174], ["O", 0.1669, 0.0397, 0.9166], ["O", 0.8513, 0.7297, 0.8599], ["Ga", 0.9273, 0.041, 0.7754], ["O", 0.257, 0.2649, 0.751], ["O", 0.172, 0.7814, 0.735], ["O", 0.3052, 0.8281, 0.9159], ["O", 0.3499, 0.5078, 0.6921], ["O", 0.1554, 0.32, 0.6394], ["O", 0.2513, 0.9801, 0.7855], ["O", 0.3672, 0.2241, 0.841], ["Ga", 0.1832, 0.2122, 0.9371], ["Ga", 0.4641, 0.4903, 0.8948], ["O", 0.3277, 0.7368, 0.8571], ["Sn", 0.2107, 0.4155, 0.7734], ["Sn", 0.3275, 0.3514, 0.6662], ["O", 0.6991, 0.0599, 0.9124], ["O", 0.8813, 0.2369, 0.8513], ["O", 0.8548, 0.9818, 0.6853], ["O", 0.6554, 0.5337, 0.9063]]}, "structure_after_r2scan": {"lattice_angstrom": [[9.228, 5.328, 0.0], [-9.228, 5.328, 0.0], [0.0, 0.0, 45.495]], "sites_fractional": [["Si", 0.0002, 0.4983, 0.6015], ["Si", 0.1661, 0.8289, 0.6042], ["Si", 0.9992, 0.9973, 0.6016], ["Si", 0.1623, 0.328, 0.6026], ["Si", 0.3364, 0.6656, 0.6041], ["Si", 0.3296, 0.1621, 0.6026], ["Si", 0.4978, 0.4942, 0.602], ["Si", 0.6647, 0.8283, 0.6035], ["Si", 0.5001, 0.9935, 0.6043], ["Si", 0.6685, 0.3305, 0.6014], ["Si", 0.8294, 0.6611, 0.6027], ["Si", 0.8332, 0.165, 0.6014], ["C", 0.1688, 0.6655, 0.5896], ["C", 0.3331, 0.9967, 0.5902], ["C", 0.1651, 0.1639, 0.5881], ["C", 0.3309, 0.4957, 0.5897], ["C", 0.5009, 0.8301, 0.5888], ["C", 0.4986, 0.3281, 0.5888], ["C", 0.6641, 0.6628, 0.5889], ["C", 0.8316, 0.9962, 0.5891], ["C", 0.665, 0.1622, 0.589], ["C", 0.8334, 0.4986, 0.5879], ["C", 0.9988, 0.8293, 0.5896], ["C", 0.9996, 0.3311, 0.588], ["Si", 0.1675, 0.667, 0.5476], ["Si", 0.3334, 0.9993, 0.5478], ["Si", 0.1664, 0.1663, 0.5469], ["Si", 0.3326, 0.4993, 0.5475], ["Si", 0.5002, 0.8327, 0.5475], ["Si", 0.4995, 0.332, 0.5471], ["Si", 0.6659, 0.6661, 0.5472], ["Si", 0.8326, 0.999, 0.5472], ["Si", 0.6659, 0.1654, 0.5472], ["Si", 0.8334, 0.5002, 0.5468], ["Si", 0.9998, 0.8323, 0.5475], ["Si", 0.0002, 0.333, 0.5468], ["C", 0.1667, 0.5, 0.5333], ["C", 0.3333, 0.8333, 0.5333], ["C", 0.1667, 1.0, 0.5333], ["C", 0.3333, 0.3333, 0.5333], ["C", 0.5, 0.6667, 0.5333], ["C", 0.5, 0.1667, 0.5333], ["C", 0.6667, 0.5, 0.5333], ["C", 0.8333, 0.8333, 0.5333], ["C", 0.6667, 1.0, 0.5333], ["C", 0.8333, 0.3333, 0.5333], ["C", 0.0, 0.6667, 0.5333], ["C", 0.0, 0.1667, 0.5333], ["Si", 0.1667, 0.5, 0.4917], ["Si", 0.3333, 0.8333, 0.4917], ["Si", 0.1667, 1.0, 0.4917], ["Si", 0.3333, 0.3333, 0.4917], ["Si", 0.5, 0.6667, 0.4917], ["Si", 0.5, 0.1667, 0.4917], ["Si", 0.6667, 0.5, 0.4917], ["Si", 0.8333, 0.8333, 0.4917], ["Si", 0.6667, 1.0, 0.4917], ["Si", 0.8333, 0.3333, 0.4917], ["Si", 0.0, 0.6667, 0.4917], ["Si", 0.0, 0.1667, 0.4917], ["C", 0.1667, 0.6667, 0.4778], ["C", 0.3333, 0.0, 0.4778], ["C", 0.1667, 0.1667, 0.4778], ["C", 0.3333, 0.5, 0.4778], ["C", 0.5, 0.8333, 0.4778], ["C", 0.5, 0.3333, 0.4778], ["C", 0.6667, 0.6667, 0.4778], ["C", 0.8333, 0.0, 0.4778], ["C", 0.6667, 0.1667, 0.4778], ["C", 0.8333, 0.5, 0.4778], ["C", 0.0, 0.8333, 0.4778], ["C", 0.0, 0.3333, 0.4778], ["Si", 0.1667, 0.6667, 0.4363], ["Si", 0.3333, 0.0, 0.4363], ["Si", 0.1667, 0.1667, 0.4363], ["Si", 0.3333, 0.5, 0.4363], ["Si", 0.5, 0.8333, 0.4363], ["Si", 0.5, 0.3333, 0.4363], ["Si", 0.6667, 0.6667, 0.4363], ["Si", 0.8333, 0.0, 0.4363], ["Si", 0.6667, 0.1667, 0.4363], ["Si", 0.8333, 0.5, 0.4363], ["Si", 0.0, 0.8333, 0.4363], ["Si", 0.0, 0.3333, 0.4363], ["C", 1.0, 0.5, 0.4226], ["C", 0.1667, 0.8333, 0.4226], ["C", 0.0, 0.0, 0.4226], ["C", 0.1667, 0.3333, 0.4226], ["C", 0.3333, 0.6667, 0.4226], ["C", 0.3333, 0.1667, 0.4226], ["C", 0.5, 0.5, 0.4226], ["C", 0.6667, 0.8333, 0.4226], ["C", 0.5, 1.0, 0.4226], ["C", 0.6667, 0.3333, 0.4226], ["C", 0.8333, 0.6667, 0.4226], ["C", 0.8333, 0.1667, 0.4226], ["Si", 1.0, 0.5, 0.381], ["Si", 0.1667, 0.8333, 0.381], ["Si", 0.0, 0.0, 0.381], ["Si", 0.1667, 0.3333, 0.381], ["Si", 0.3333, 0.6667, 0.381], ["Si", 0.3333, 0.1667, 0.381], ["Si", 0.5, 0.5, 0.381], ["Si", 0.6667, 0.8333, 0.381], ["Si", 0.5, 1.0, 0.381], ["Si", 0.6667, 0.3333, 0.381], ["Si", 0.8333, 0.6667, 0.381], ["Si", 0.8333, 0.1667, 0.381], ["C", 0.1667, 0.6667, 0.3671], ["C", 0.3333, 0.0, 0.3671], ["C", 0.1667, 0.1667, 0.3671], ["C", 0.3333, 0.5, 0.3671], ["C", 0.5, 0.8333, 0.3671], ["C", 0.5, 0.3333, 0.3671], ["C", 0.6667, 0.6667, 0.3671], ["C", 0.8333, 0.0, 0.3671], ["C", 0.6667, 0.1667, 0.3671], ["C", 0.8333, 0.5, 0.3671], ["C", 0.0, 0.8333, 0.3671], ["C", 0.0, 0.3333, 0.3671], ["H", 0.1667, 0.6667, 0.3436], ["H", 0.3333, 0.0, 0.3436], ["H", 0.1667, 0.1667, 0.3436], ["H", 0.3333, 0.5, 0.3436], ["H", 0.5, 0.8333, 0.3436], ["H", 0.5, 0.3333, 0.3436], ["H", 0.6667, 0.6667, 0.3436], ["H", 0.8333, 0.0, 0.3436], ["H", 0.6667, 0.1667, 0.3436], ["H", 0.8333, 0.5, 0.3436], ["H", 0.0, 0.8333, 0.3436], ["H", 0.0, 0.3333, 0.3436], ["Si", 0.0005, 0.5029, 0.9994], ["Si", 0.1652, 0.8341, 0.0012], ["Si", 0.0005, 0.0082, 0.9994], ["Si", 0.172, 0.3371, 0.9987], ["Si", 0.3335, 0.6683, 0.0], ["Si", 0.3305, 0.1676, 0.9999], ["Si", 0.5023, 0.5037, 0.9991], ["Si", 0.6691, 0.8372, 0.0001], ["Si", 0.4997, 0.0035, 0.9997], ["Si", 0.6663, 0.3336, 0.9983], ["Si", 0.8319, 0.6682, 0.0007], ["Si", 0.8314, 0.1701, 0.0001], ["C", 0.1665, 0.6686, 0.0141], ["C", 0.3323, 0.001, 0.0135], ["C", 0.1669, 0.1692, 0.014], ["C", 0.3356, 0.503, 0.0135], ["C", 0.5018, 0.837, 0.0129], ["C", 0.4996, 0.3344, 0.0125], ["C", 0.6677, 0.6702, 0.0138], ["C", 0.8334, 0.0037, 0.0136], ["C", 0.6656, 0.1688, 0.0138], ["C", 0.8321, 0.5012, 0.0132], ["C", 0.9989, 0.8373, 0.013], ["C", 0.0018, 0.3359, 0.0123], ["Si", 0.1665, 0.6666, 0.0554], ["Si", 0.3332, 0.0, 0.0553], ["Si", 0.1666, 0.1672, 0.0552], ["Si", 0.3336, 0.5001, 0.055], ["Si", 0.5006, 0.8341, 0.055], ["Si", 0.4998, 0.3334, 0.0546], ["Si", 0.6666, 0.6671, 0.0553], ["Si", 0.8334, 0.0006, 0.0552], ["Si", 0.6663, 0.1671, 0.0552], ["Si", 0.8327, 0.4997, 0.055], ["Si", 0.9997, 0.8342, 0.0552], ["Si", 0.0006, 0.3339, 0.0546], ["C", 0.1667, 0.5, 0.0691], ["C", 0.3333, 0.8333, 0.0691], ["C", 0.1667, 1.0, 0.0691], ["C", 0.3333, 0.3333, 0.0691], ["C", 0.5, 0.6667, 0.0691], ["C", 0.5, 0.1667, 0.0691], ["C", 0.6667, 0.5, 0.0691], ["C", 0.8333, 0.8333, 0.0691], ["C", 0.6667, 1.0, 0.0691], ["C", 0.8333, 0.3333, 0.0691], ["C", 0.0, 0.6667, 0.0691], ["C", 0.0, 0.1667, 0.0691], ["Si", 0.1667, 0.5, 0.1107], ["Si", 0.3333, 0.8333, 0.1107], ["Si", 0.1667, 1.0, 0.1107], ["Si", 0.3333, 0.3333, 0.1107], ["Si", 0.5, 0.6667, 0.1107], ["Si", 0.5, 0.1667, 0.1107], ["Si", 0.6667, 0.5, 0.1107], ["Si", 0.8333, 0.8333, 0.1107], ["Si", 0.6667, 1.0, 0.1107], ["Si", 0.8333, 0.3333, 0.1107], ["Si", 0.0, 0.6667, 0.1107], ["Si", 0.0, 0.1667, 0.1107], ["C", 0.1667, 0.6667, 0.1245], ["C", 0.3333, 0.0, 0.1245], ["C", 0.1667, 0.1667, 0.1245], ["C", 0.3333, 0.5, 0.1245], ["C", 0.5, 0.8333, 0.1245], ["C", 0.5, 0.3333, 0.1245], ["C", 0.6667, 0.6667, 0.1245], ["C", 0.8333, 0.0, 0.1245], ["C", 0.6667, 0.1667, 0.1245], ["C", 0.8333, 0.5, 0.1245], ["C", 0.0, 0.8333, 0.1245], ["C", 0.0, 0.3333, 0.1245], ["Si", 0.1667, 0.6667, 0.166], ["Si", 0.3333, 0.0, 0.166], ["Si", 0.1667, 0.1667, 0.166], ["Si", 0.3333, 0.5, 0.166], ["Si", 0.5, 0.8333, 0.166], ["Si", 0.5, 0.3333, 0.166], ["Si", 0.6667, 0.6667, 0.166], ["Si", 0.8333, 0.0, 0.166], ["Si", 0.6667, 0.1667, 0.166], ["Si", 0.8333, 0.5, 0.166], ["Si", 0.0, 0.8333, 0.166], ["Si", 0.0, 0.3333, 0.166], ["C", 1.0, 0.5, 0.1797], ["C", 0.1667, 0.8333, 0.1797], ["C", 0.0, 0.0, 0.1797], ["C", 0.1667, 0.3333, 0.1797], ["C", 0.3333, 0.6667, 0.1797], ["C", 0.3333, 0.1667, 0.1797], ["C", 0.5, 0.5, 0.1797], ["C", 0.6667, 0.8333, 0.1797], ["C", 0.5, 1.0, 0.1797], ["C", 0.6667, 0.3333, 0.1797], ["C", 0.8333, 0.6667, 0.1797], ["C", 0.8333, 0.1667, 0.1797], ["Si", 1.0, 0.5, 0.2214], ["Si", 0.1667, 0.8333, 0.2214], ["Si", 0.0, 0.0, 0.2214], ["Si", 0.1667, 0.3333, 0.2214], ["Si", 0.3333, 0.6667, 0.2214], ["Si", 0.3333, 0.1667, 0.2214], ["Si", 0.5, 0.5, 0.2214], ["Si", 0.6667, 0.8333, 0.2214], ["Si", 0.5, 1.0, 0.2214], ["Si", 0.6667, 0.3333, 0.2214], ["Si", 0.8333, 0.6667, 0.2214], ["Si", 0.8333, 0.1667, 0.2214], ["C", 0.1667, 0.6667, 0.2352], ["C", 0.3333, 0.0, 0.2352], ["C", 0.1667, 0.1667, 0.2352], ["C", 0.3333, 0.5, 0.2352], ["C", 0.5, 0.8333, 0.2352], ["C", 0.5, 0.3333, 0.2352], ["C", 0.6667, 0.6667, 0.2352], ["C", 0.8333, 0.0, 0.2352], ["C", 0.6667, 0.1667, 0.2352], ["C", 0.8333, 0.5, 0.2352], ["C", 0.0, 0.8333, 0.2352], ["C", 0.0, 0.3333, 0.2352], ["H", 0.1667, 0.6667, 0.2588], ["H", 0.3333, 0.0, 0.2588], ["H", 0.1667, 0.1667, 0.2588], ["H", 0.3333, 0.5, 0.2588], ["H", 0.5, 0.8333, 0.2588], ["H", 0.5, 0.3333, 0.2588], ["H", 0.6667, 0.6667, 0.2588], ["H", 0.8333, 0.0, 0.2588], ["H", 0.6667, 0.1667, 0.2588], ["H", 0.8333, 0.5, 0.2588], ["H", 0.0, 0.8333, 0.2588], ["H", 0.0, 0.3333, 0.2588], ["O", 0.4803, 0.6382, 0.9142], ["O", 0.5836, 0.7908, 0.7057], ["O", 0.3425, 0.4177, 0.8055], ["Sn", 0.3285, 0.5685, 0.833], ["Ga", 0.01, 0.5495, 0.8154], ["Sn", 0.8414, 0.0254, 0.9356], ["O", 0.9509, 0.1314, 0.7389], ["O", 0.4927, 0.7279, 0.8098], ["Sn", 0.5485, 0.9011, 0.788], ["O", 0.0022, 0.4997, 0.6371], ["O", 0.7528, 0.3269, 0.7428], ["O", 0.3084, 0.2962, 0.9039], ["Ga", 0.0211, 0.1859, 0.8367], ["Ga", 0.0927, 0.0953, 0.7253], ["O", 0.0014, 0.7139, 0.8048], ["O", 0.335, 0.6755, 0.9651], ["O", 0.309, 0.16, 0.6392], ["Sn", 0.0028, 0.3424, 0.888], ["O", 0.6059, 0.0777, 0.8103], ["O", 0.3115, 0.1503, 0.9637], ["O", 0.989, 0.5414, 0.8574], ["O", 0.6635, 0.3603, 0.8507], ["O", 0.4944, 0.4759, 0.6382], ["O", 0.8358, 0.6724, 0.9632], ["Ga", 0.6502, 0.4703, 0.6619], ["O", 0.6796, 0.6234, 0.6875], ["O", 0.1532, 0.5379, 0.9052], ["Ga", 0.8465, 0.7377, 0.8189], ["Ga", 0.5948, 0.3119, 0.7164], ["Ga", 0.2817, 0.669, 0.7371], ["O", 0.6836, 0.3397, 0.6374], ["O", 0.0007, 0.0008, 0.6382], ["O", 0.9043, 0.2305, 0.6911], ["Sn", 0.1627, 0.7154, 0.8805], ["O", 0.1914, 0.3385, 0.9634], ["O", 0.8144, 0.1615, 0.9639], ["Ga", 0.7315, 0.2406, 0.8296], ["Sn", 0.8648, 0.3552, 0.6646], ["Ga", 0.8154, 0.7901, 0.6682], ["O", 0.4219, 0.862, 0.7524], ["O", 0.1442, 0.8887, 0.869], ["O", 0.0013, 0.032, 0.9631], ["Sn", 0.7226, 0.4545, 0.773], ["Sn", 0.1285, 0.7466, 0.6878], ["Ga", 0.3232, 0.6546, 0.9268], ["O", 0.8242, 0.3564, 0.9038], ["O", 0.1439, 0.1501, 0.6861], ["O", 0.5261, 0.2906, 0.7915], ["O", 0.973, 0.6742, 0.9068], ["O", 0.8292, 0.8492, 0.9131], ["O", 0.4575, 0.1415, 0.7359], ["O", 0.351, 0.6712, 0.6397], ["O", 0.1629, 0.526, 0.8038], ["Sn", 0.506, 0.3944, 0.8273], ["Sn", 0.5001, 0.8261, 0.6662], ["O", 0.3795, 0.5725, 0.7503], ["O", 0.6665, 0.8228, 0.6405], ["Sn", 0.2502, 0.116, 0.8769], ["O", 0.0379, 0.1997, 0.7961], ["O", 0.0139, 0.9354, 0.7512], ["O", 0.6847, 0.5648, 0.8055], ["O", 0.7456, 0.4062, 0.6896], ["Sn", 0.3491, 0.145, 0.7711], ["Sn", 0.6621, 0.1914, 0.9321], ["O", 0.0143, 0.1966, 0.9152], ["Ga", 0.9943, 0.6628, 0.9464], ["Sn", 0.7544, 0.0233, 0.717], ["Sn", 0.8017, 0.5122, 0.8803], ["Ga", 0.163, 0.9964, 0.6619], ["O", 0.9991, 0.8324, 0.6831], ["O", 0.8359, 0.394, 0.8028], ["O", 0.4723, 0.137, 0.911], ["O", 0.4838, 0.3282, 0.6856], ["O", 0.8655, 0.909, 0.809], ["O", 0.4933, 0.0155, 0.9632], ["Sn", 0.6682, 0.6716, 0.9376], ["Sn", 0.5185, 0.5797, 0.7171], ["O", 0.5902, 0.0325, 0.6979], ["O", 0.8451, 0.1752, 0.6376], ["O", 0.4739, 0.5212, 0.856], ["O", 0.3285, 0.7599, 0.6966], ["O", 0.8105, 0.6504, 0.6389], ["O", 0.107, 0.4757, 0.746], ["Ga", 0.069, 0.8009, 0.7653], ["O", 0.1551, 0.8315, 0.9639], ["O", 0.0162, 0.5332, 0.6938], ["O", 0.688, 0.8418, 0.963], ["O", 0.0407, 0.0586, 0.8632], ["O", 0.2705, 0.9688, 0.6927], ["O", 0.9033, 0.607, 0.7531], ["O", 0.5846, 0.4581, 0.7405], ["O", 0.0015, 0.5157, 0.9637], ["Ga", 0.9416, 0.4761, 0.7315], ["O", 0.7177, 0.9528, 0.761], ["O", 0.1665, 0.8365, 0.6406], ["O", 0.5228, 0.5179, 0.9636], ["O", 0.1515, 0.3652, 0.856], ["O", 0.5047, 0.9815, 0.6399], ["Ga", 0.9595, 0.8684, 0.8823], ["O", 0.6707, 0.3297, 0.9624], ["Sn", 0.3209, 0.9919, 0.9378], ["Ga", 0.9685, 0.1361, 0.6632], ["Ga", 0.4108, 0.9645, 0.7174], ["O", 0.1643, 0.0259, 0.9169], ["O", 0.8368, 0.7042, 0.8594], ["Ga", 0.9146, 0.0156, 0.7751], ["O", 0.2419, 0.2362, 0.7513], ["O", 0.158, 0.754, 0.7345], ["O", 0.2979, 0.8136, 0.9152], ["O", 0.3418, 0.4868, 0.6927], ["O", 0.1513, 0.3115, 0.6396], ["O", 0.2378, 0.9516, 0.7847], ["O", 0.3542, 0.1987, 0.8411], ["Ga", 0.1803, 0.1981, 0.9385], ["Ga", 0.4568, 0.4742, 0.8952], ["O", 0.3086, 0.7151, 0.855], ["Sn", 0.1981, 0.39, 0.7729], ["Sn", 0.3212, 0.3359, 0.6655], ["O", 0.6972, 0.0468, 0.9125], ["O", 0.8701, 0.2186, 0.8516], ["O", 0.8487, 0.966, 0.6857], ["O", 0.6479, 0.5193, 0.9064]]}, "definitions": "The barrier for holes is the channel's valence edge less the insulator's, and that for electrons is the insulator's conduction edge less the channel's. By our own rule, the glass's valence edge passes over one filled level for every 20 anions, which in oxides usually puts it 0.2 to 0.7 eV under the highest, and with nitrogen can put it further. Its conduction edge passes over up to as many empty levels that are spread over fewer than ten atoms.", "run_times": ["r²SCAN and HSE06 on the channel's crystal (8 atoms): 8 s on 16 vCPUs (Intel Xeon).", "melt, quench and vibrations of the glass with PET-MAD, 6 runs (121 atoms): 1,995 to 3,324 s each on 4 vCPUs (AMD EPYC).", "r²SCAN relaxation of the glass in the DFT code, 6 runs (121 atoms): 168 to 764 s each on 16 vCPUs (AMD EPYC, Intel Xeon).", "levels of the glass in the DFT code, once with HSE06 and twice with dielectric-dependent PBE0, 6 runs (121 atoms): 390 to 684 s each on 16 vCPUs (AMD EPYC, Intel Xeon).", "melt and quench of the insulator on the channel with PET-MAD, 10 runs (290 atoms): 951 to 1,818 s each on 16 vCPUs (AMD EPYC, Intel Xeon).", "r²SCAN relaxation of the stack in the DFT code, 10 runs (386 atoms): 301 to 1,641 s each on 16 vCPUs (AMD EPYC, Intel Xeon)."]}